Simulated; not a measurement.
{"material": "amorphous Sb₁₉Ge₁₂Te₃₈Se₃₁", "nominal_atomic_percent": {"Ge": 12.0, "Sb": 19.0, "Se": 31.0, "Te": 38.0}, "how_its_cells_were_made": "A learned potential (a NEP) cooled 6 melts of about 100 atoms (starting temperature 1200 K) at 0.7 K/ps, under 0.3 GPa, and another, PET-MAD, annealed them. VASP, in r²SCAN+rVV10 without spin, then relaxed each glass's atoms and volume at 0 K. The melts were cooled under a load, which was chosen to bring six trial glasses near their measured densities. So fast a quench leaves more disorder than a real glass has, and the composition may really crystallise or unmix.", "cell": "Number 4 of 6. One cell's values scatter about the glass's.", "atoms_in_the_cell": {"Ge": 12, "Sb": 20, "Se": 32, "Te": 39}, "structure": {"method": "A learned potential's quench, last relaxed in r²SCAN+rVV10 by our DFT code.", "cubic_cell_side_angstrom": 15.14, "positions_angstrom": {"Ge": [[11.48, 5.1, 14.73], [11.36, 4.98, 2.7], [5.61, 4.98, 6.7], [5.31, 4.4, 13.29], [11.98, 1.86, 12.93], [1.78, 11.82, 12.39], [0.36, 2.65, 9.18], [11.62, 5.36, 5.77], [2.16, 4.08, 5.89], [3.78, 0.91, 4.26], [5.94, 8.25, 1.33], [7.39, 2.21, 4.95]], "Sb": [[10.59, 0.69, 4.61], [0.74, 13.91, 7.27], [11.26, 11.34, 10.72], [14.6, 14.1, 3.42], [3.95, 4.83, 1.89], [12.79, 14.05, 0.07], [8.9, 0.1, 11.65], [7.47, 13.59, 4.13], [4.57, 14.2, 11.41], [5.11, 11.36, 14.4], [13.97, 8.49, 11.07], [11.23, 8.26, 12.71], [14.98, 9.98, 14.57], [7.43, 7.81, 4.36], [4.31, 10.5, 9.28], [12.4, 12.53, 7.18], [6.04, 3.31, 9.98], [8.37, 10.62, 6.9], [2.31, 5.89, 9.08], [11.34, 6.97, 8.64]], "Se": [[11.19, 4.44, 7.88], [7.33, 4.19, 12.03], [9.81, 6.27, 13.51], [3.79, 7.23, 0.84], [2.5, 9.85, 13.47], [7.79, 6.92, 1.94], [2.76, 13.95, 4.2], [10.84, 0.58, 14.58], [13.11, 3.9, 13.5], [1.86, 2.31, 4.35], [9.32, 9.6, 4.68], [6.19, 4.24, 4.48], [9.72, 5.54, 4.32], [13.32, 1.78, 9.59], [14.55, 11.58, 12.46], [12.13, 13.57, 2.53], [12.49, 6.51, 1.24], [10.25, 2.33, 11.39], [6.01, 4.11, 0.36], [9.74, 13.52, 5.54], [5.43, 9.31, 3.39], [3.8, 3.58, 7.57], [12.93, 4.05, 4.25], [6.77, 9.34, 14.56], [13.38, 6.21, 10.02], [10.3, 3.65, 1.06], [9.3, 2.2, 6.32], [11.42, 10.24, 8.3], [2.44, 12.29, 10.15], [12.41, 7.52, 6.33], [7.45, 4.55, 8.11], [14.29, 12.68, 8.95]], "Te": [[2.58, 6.3, 4.71], [2.11, 10.9, 2.53], [2.84, 13.84, 13.64], [5.97, 0.68, 13.46], [1.25, 1.79, 0.14], [14.18, 1.32, 1.74], [9.97, 13.53, 9.53], [4.82, 6.47, 10.22], [1.32, 4.16, 11.12], [5.57, 12.8, 8.15], [6.13, 11.84, 11.8], [0.46, 9.1, 7.66], [8.43, 1.2, 2.75], [15.02, 4.23, 7.14], [4.64, 7.46, 6.57], [1.56, 4.49, 0.38], [14.59, 7.27, 13.5], [13.23, 9.78, 3.24], [10.75, 12.29, 14.1], [2.05, 0.73, 8.86], [5.62, 0.69, 6.11], [2.74, 10.39, 6.78], [4.14, 6.68, 12.9], [0.73, 12.64, 0.93], [5.89, 11.55, 5.67], [0.49, 8.65, 2.41], [11.76, 9.91, 15.06], [1.59, 8.47, 10.22], [4.83, 13.53, 2.2], [8.42, 11.68, 2.26], [13.81, 0.45, 11.7], [14.36, 11.09, 5.4], [4.9, 1.17, 1.89], [7.36, 0.8, 9.45], [13.77, 0.21, 6.03], [6.93, 8.61, 8.28], [9.11, 9.68, 11.56], [3.85, 2.33, 12.54], [7.15, 13.28, 0.33]]}}, "density": {"method": "The volume that VASP's r²SCAN+rVV10 gave after the learned potential's quench.", "known_error": "It was about 4% under the measured density in 32 chalcogenide glasses and films.", "g_per_cm3": 5.17}, "thermal_conductivity": {"method": "Calculated by the harmonic theory of Allen and Feldman, in r²SCAN+rVV10 without spin, by our plane-wave PAW DFT code. That relaxed the cell's atoms again at its volume, to 0.003 eV/Å, and found its force constants by perturbation theory, at 300 eV and Γ. They were interpolated to 4×4×4 wavevectors, with the long-ranged forces of the Born charges. A mode's diffusivity sums its couplings to the others by the heat flux, and we gave that sum's delta function a Gaussian's standard deviation of 0.29 meV, which is four spacings of the lower half of the modes. The modes have Bose–Einstein statistics, and the structure is frozen at every temperature. Anharmonicity, the long free paths of sound waves, any electrons' heat and a film's interfaces are left out.", "known_error": "It usually reads low, and it failed its check on changes. For about 35 chalcogenide glasses and films at room temperature, it gave a median of about 0.75 of the measured value, and 0.6 to 1.15 for eight in ten. Most bulk selenides read about 0.7, as did Ge₂Sb₂Te₅, the best-measured film, while one laboratory's films and two Te-rich glasses mostly read high. It followed the changes among bulk Ge–Ga–Se glasses, but among like tellurides it did worse than assuming none. Other temperatures are unchecked, and many such glasses soften or crystallise below 600 K.", "at_300_k_w_per_m_k": 0.135, "along_x_y_and_z_at_300_k_w_per_m_k": [0.102, 0.143, 0.159], "by_temperature_w_per_m_k": {"100 K": 0.126, "150 K": 0.131, "200 K": 0.133, "250 K": 0.134, "300 K": 0.135, "400 K": 0.135, "500 K": 0.135, "600 K": 0.135}}, "dielectric_response": {"method": "Perturbation theory in r²SCAN+rVV10 by our DFT code, on one shifted k-point, with the ions' part from the harmonic modes at Γ. One soft mode can dominate that part in a cell.", "known_error": "These weren't checked against measurements, and defect levels in a quenched cell's gap can inflate them. In 99 chalcogenide cells the electronic constant was a median 6% above that of a method in VASP, and the static one 9%. In this cell, the program warned that the k-points may be too few for this response.", "electronic_dielectric_constant": 11.7, "static_dielectric_constant": 24.8, "mean_born_charges_e": {"Ge": 2.48, "Sb": 3.12, "Se": -1.83, "Te": -0.86}}, "run_times": ["r²SCAN+rVV10 relaxation, perturbation theory with a field and Allen–Feldman sums in our DFT code (103 atoms): 3,212 s on 16 vCPUs (AMD EPYC)."]}